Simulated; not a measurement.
{"formula": "CaPt5As", "space_group": "P4/mmm", "property": "electric field gradients and quadrupole couplings", "method": {"name": "r²SCAN", "program": "dft", "known_error": "In our tests on 74 crystals, 83 quadrupole couplings of various elements lay typically 10% from the measured ones, and within 25% four times in five, though small ones can be far off."}, "notes": ["The gradients are for atoms at rest. Vzz is the tensor's principal value of largest size. A coupling is the size of eQVzz/h, for the isotope's tabulated quadrupole moment Q (Stone, IAEA, INDC(NDS)-0833, 2021). A site's number counts its element's sites in the structure's order.", "Spin–orbit coupling is left out, which can move the gradients at and beside Pt. In our tests it moved some heavy elements' by next to nothing, and Bi's in Bi₂Se₃ by over half."], "caution": "Some of these results are doubtful; see the notes after them.", "structure": {"cell": {"a": 4.021, "c": 7.266}, "sites": [["Ca", "1a", 0, 0, 0], ["Pt", "1c", 0.5, 0.5, 0], ["Pt", "4i", 0, 0.5, 0.2905], ["As", "1d", 0.5, 0.5, 0.5]], "relaxed_in": "r²SCAN", "starting_structure": "a guess, made by putting other elements into another crystal's structure, and relaxing or resizing it with learned potentials"}, "values": {"sites": {"Ca": {"Vzz_1e21_V_per_m2": -0.2, "asymmetry": 0.0, "isotope": "43Ca", "quadrupole_coupling_size_MHz": 0.201, "highest_NQR_line_MHz": 0.043}, "Pt1": {"Vzz_1e21_V_per_m2": null}, "Pt2": {"Vzz_1e21_V_per_m2": null}, "As": {"Vzz_1e21_V_per_m2": 3.89, "asymmetry": 0.0, "Vzz_axis": "along c", "isotope": "75As", "quadrupole_coupling_size_MHz": 29.3, "highest_NQR_line_MHz": 14.6}}}, "ground_state": {"method": "r²SCAN", "program": "dft", "energy_above_hull_meV_per_atom": 76, "magnetic_order": "none"}, "notes_on_the_results": {"notes": ["In 10²¹ V/m², Vzz comes out as −13.4 (asymmetry 0.00) at Pt1 and +2.5 (asymmetry 0.26) at Pt2. That isn't given as a value, since it's what is left of large parts that cancel, on which our codes have disagreed.", "By Löwdin's projections, As's p orbital along the axis of Vzz holds 1.12 electrons, and the two across it 1.18 each on average. These counts move charge from anions to cations, so they compare only between sites with like neighbours, and to about 0.03 electron. In our tests an imbalance of under 0.2 electron followed the gradient poorly.", "At Ca, a coarser mesh of k-points may change the gradient by up to a quarter, or by 0.04 × 10²¹ V/m² where it is small."]}, "run_times": {"this_property": ["r²SCAN single point with electric field gradients (7 atoms, 3,200 k-points): 18 s on 16 vCPUs (Intel Xeon).", "r²SCAN single point with electric field gradients (7 atoms, 1,452 k-points): 18 s on 4 vCPUs (AMD EPYC).", "r²SCAN single point (7 atoms, 720 k-points): 20 s on 4 vCPUs (Intel Xeon).", "Together these used 7.3 vCPU-minutes."]}}